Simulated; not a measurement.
{"formula": "K2PtTeSe", "space_group": "Imm2", "property": "spin–orbit splittings at the band edges", "method": {"name": "r²SCAN with spin–orbit coupling", "program": "dft", "known_error": "In our tests on 11 semiconductors with no atom heavier than tellurium, r²SCAN's split-off energies were typically 5% under the measured ones (in Carrier and Wei, arXiv:cond-mat/0403409), while its gaps are usually too narrow, and its spin splittings have had only one test against measurement (Sakano et al., arXiv:1205.3005)."}, "notes": ["The bands, and so the gap, were made self-consistent with spin–orbit coupling, with no atom moved.", "Coordinates of k are in the reciprocal axes of the conventional cell.", "The remaining notes are on the crystal's structure and ground state.", "Without spin–orbit coupling, a narrow gap in r²SCAN+rVV10 of a compound of Sb, Te, Hg or Tl can be too wide as well as too narrow."], "caution": "Some of these results are doubtful; see the notes after them.", "structure": {"cell": {"a": 3.855, "b": 9.932, "c": 7.599}, "sites": [["K", "4d", 0, 0.2007, 0], ["Pt", "2a", 0, 0, 0.4747], ["Te", "2b", 0, 0.5, 0.2081], ["Se", "2b", 0, 0.5, 0.7613]], "relaxed_in": "r²SCAN+rVV10", "starting_structure": "a calculated one from the Open Quantum Materials Database"}, "values": {"r²SCAN_gap_without_the_coupling_eV": 1.11, "r²SCAN_gap_with_the_coupling_eV": 1.04, "valence_top_at": "near k = (0, 0.92, 0)", "conduction_bottom_at": "near k = (0.26, 0, 0.5)", "valence_spin_splitting_meV": 7, "valence_spin_splitting_coefficient_α_eV_Å": 0.07, "conduction_spin_splitting_meV": 67}, "ground_state": {"method": "r²SCAN+rVV10", "program": "dft", "energy_above_hull_meV_per_atom": 17, "magnetic_order": "none"}, "notes_on_the_results": {"notes": ["r²SCAN's gap with the coupling, 1.04 eV, is well under HSE06's with spin–orbit coupling, 1.74, which can make the spin splittings many times too large.", "Without the coupling, the valence edge at the zone-boundary point k = (0, 1, 0) has three levels within 960 meV. With it, the second pair of levels there lies 439 meV lower than the first, and the third 1.20 eV lower. The closest fit to one threefold level has a split-off energy of 672 meV. That doesn't count as a value, since levels so far apart may be unrelated, and fit by chance.", "Without the coupling, the conduction edge isn't a threefold level that lies clear of the other bands, so it gets no split-off energy.", "Spins at the valence edge: the band's two branches lie 7.1 meV apart. The edge lies 0.053 Å⁻¹ from the zone-boundary point k = (0, 1, 0), where time reversal makes them meet, and 1.5 meV higher than the band there. Near that point they part by 2αk, with a linear coefficient α of 0.07 eV Å along [0 1 0] and next to nothing across it. The spins keep mostly to one axis, along [1 0 0]. Their component along it makes up 95% of their squared length, with each direction of k weighted by its splitting squared. Rashba's pattern makes up 72% of the spins' squared length, with the same weights.", "Spins at the conduction edge: the band's two branches lie 67 meV apart, with their spins along [0 1 0]. The edge is a valley away from the k-points at which time reversal makes them meet, so it has no linear coefficient."]}, "run_times": {"this_property": ["r²SCAN single point, 2 runs (5 atoms): 5 s (72 k-points) and 8 s (288 k-points) on 4 vCPUs (AMD EPYC).", "r²SCAN single point with band energies, 3 runs (5 atoms, 72 k-points): from 7 s (bands at 34 k-points) to 11 s (bands at 102 k-points) on 4 vCPUs (AMD EPYC), summing to 26 s.", "r²SCAN+SOC single point with band energies (5 atoms, 72 k-points, with a search for the band edges over many further k-points): 7 s on 16 vCPUs (AMD EPYC).", "Together these used 4.5 vCPU-minutes."]}}